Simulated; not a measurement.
{"formula": "Sc4MgZn3", "space_group": "P4/mmm", "property": "orbital make-up of the electronic states", "method": {"name": "r²SCAN, with Löwdin's projections of the states", "program": "our DFT code", "known_error": "In our tests on 61 crystals, our DFT code and VASP agreed within 0.05 eV on a centre and 1 point on a share nine times in ten, but another choice of orbitals often changes a share by 10 to 60% of itself, and typically moves a centre by 0.1 eV, or by 0.3 for an early metal's d and 0.7 for a metal's p."}, "notes": ["Our DFT code projects the states on free atoms' orbitals, made orthogonal by Löwdin's method, and our own script averages over energy, so counts and shares are approximate.", "A shell's centre is the mean energy of the middle 80% of its filled states, over all its element's atoms, and its marks are the means around their 10% and 90% points. Its count includes its share of the bonds, so a formally empty shell has one too.", "In our tests against measurement (in arXiv:1505.05245 and arXiv:2007.11150), r²SCAN put the d states of Zn and Cd 1.6 to 3.2 eV too high.", "Energies are from the Fermi level, and states are counted down to −17 eV. A shell may have gaps between its marks, so its centre is a mean and needn't be a level. Weight in a distant band can pull a mark far out, and the centre too.", "Densities of states are of both spins, and are converged to about 5%, except beside narrow peaks and in dips. Those at the Fermi level are averaged over about 0.1 eV, so beside a steep edge they take in its tail.", "The rest of the states lies in shells that aren't named, such as most elements' outer s, or in no orbital, as between the atoms. Most metals' empty p shells aren't projected on, so their neighbours' counts and shares take in part of that weight.", "The d shell of Sc is wide enough to take in part of the neighbours' states, so its weight in the filled states and at the Fermi level can be too high."], "caution": "The crystal's structure or ground state is in some doubt; see the notes after the results.", "values": {"filled_shells": {"Sc 3d": {"electrons_per_atom": 2.1, "centre_eV": -1.43, "lower_mark_eV": -4.2, "upper_mark_eV": -0.2}, "Zn 3d": {"electrons_per_atom": 9.9, "centre_eV": -7.25, "lower_mark_eV": -7.4, "upper_mark_eV": -7.1}}, "states_at_the_fermi_level_per_eV_per_atom": 0.8, "mean_states_per_eV_per_atom_in_ranges_from_the_fermi_level": {"−1.5 to 0 eV": 0.68, "−0.3 to 0 eV": 0.72, "0 to 0.3 eV": 0.89, "0 to 1.5 eV": 0.94}, "shares_at_the_fermi_level_percent": {"Sc 3d": 78, "Zn 3d": 1, "the rest": 20}, "states_at_the_fermi_level_per_eV_per_atom_of_its_element": {"Sc 3d": 1.26, "Zn 3d": 0.022}}, "structure": {"cell": {"a": 3.342, "c": 14.117}, "sites": [["Sc", "2g", 0, 0, 0.1498], ["Sc", "2g", 0, 0, 0.3825], ["Mg", "1c", 0.5, 0.5, 0], ["Zn", "1d", 0.5, 0.5, 0.5], ["Zn", "2h", 0.5, 0.5, 0.2638]], "relaxed_in": "r²SCAN", "starting_structure": "a guess, made by putting other elements into another crystal's structure, and relaxing or resizing it with learned potentials"}, "ground_state": {"method": "r²SCAN", "program": "our DFT code", "energy_above_hull_meV_per_atom": 4, "magnetic_order": "none"}, "notes_on_the_results": {"notes": ["Within 1.5 eV of the Fermi level the density of states, per eV and atom and averaged over about 0.1 eV, is highest (1.29) at +1.40 eV. Within 1.5 eV of the Fermi level it is lowest (0.50) at +0.70 eV.", "The remaining notes are on the crystal's structure and ground state.", "Learned potentials relaxed some other structures of this formula and put them higher, and DFT didn't calculate them, so one may still be lower."]}, "run_times": {"this_property": ["Our DFT code, r²SCAN single point with density of states (8 atoms, 363 k-points, 2,000-point k-mesh for the density of states): 13 s on 16 vCPUs (AMD EPYC)."]}}